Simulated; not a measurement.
{"formula": "SrIn3Ga2", "space_group": "Immm", "property": "relaxed structure and formation energy", "method": {"name": "r²SCAN", "program": "dft", "known_error": "On alloys and other crystals with few anions or none in our tests, it missed measured formation enthalpies by 0.05 eV per atom and volumes by 1.5% on average. Its competing phases and elements may have used any of our builds. Put on one zero, their energies agreed within 0.13 meV per atom in nine of ten, but about one magnetic run in fifty ended in another state."}, "notes": ["A learned potential took the relaxation's first steps, and DFT finished it. No distortion of lower symmetry was looked for, except any that an order of spins or orbitals brings, so the crystal may be unstable against one.", "The hull is built from a list of measured and predicted phases of these elements, in the same method. Most of those were relaxed by a learned potential and then loosely by DFT, which in a few left the potential's cell as it was.", "The states at the Fermi level are averaged over about 0.1 eV.", "A label such as In1 counts that element's sites, in the structure's order.", "The formation energy is relative to fcc Sr (ferromagnetic in r²SCAN, unlike the real metal; the moments lower that metal by about 8 meV per Sr atom), tetragonal In and α-Ga.", "Our list of phases has no other structure of this formula, so none was compared."], "structure": {"cell": {"a": 4.626, "b": 8.514, "c": 15.458}, "sites": [["Sr", "4i", 0, 0, 0.1372], ["In", "4g", 0, 0.3341, 0], ["In", "8l", 0, 0.207, 0.3296], ["Ga", "4h", 0, 0.3486, 0.5], ["Ga", "4j", 0.5, 0, 0.3056]], "relaxed_in": "r²SCAN", "before_relaxation": {"source": "a calculated one from the Alexandria database", "space_group": "Immm", "cell": {"a": 4.644, "b": 8.954, "c": 15.07}, "sites": [["Sr", "4i", 0, 0, 0.1381], ["In", "4g", 0, 0.3345, 0], ["In", "8l", 0, 0.2108, 0.328], ["Ga", "4h", 0, 0.3534, 0.5], ["Ga", "4j", 0.5, 0, 0.3113]]}}, "values": {"formation_energy_eV_per_atom": -0.282, "energy_above_hull_meV_per_atom": 90, "cohesive_energy_eV_per_atom": 2.73, "band_gap_eV": 0.0, "states_at_fermi_level_per_eV_per_atom": 0.35, "unenhanced_sommerfeld_coefficient_mJ_per_K2_per_mol_of_atoms": 0.82, "density_g_per_cm3": 6.24, "volume_Å3_per_atom": 25.37, "magnetic_order": "none", "dimensions_of_bonding": 3, "is_polar": false, "nearest_neighbours_Å": {"Ga–Ga": 2.58, "In–Ga": 2.79, "Sr–Ga": 3.39}, "neighbours": {"Sr": "6 Ga (4 at 3.39 and 2 at 3.48 Å) and 8 In (4 at 3.44, 2 at 3.46 and 2 at 3.55 Å)", "In1": "4 Ga (2 at 2.79 and 2 at 3.32 Å), 5 In (1 at 2.82 and 4 at 3.52 Å) and 2 Sr at 3.55 Å", "In2": "4 Ga (1 at 2.90, 2 at 2.93 and 1 at 3.26 Å), 3 Sr (2 at 3.44 and 1 at 3.46 Å) and 5 In (2 at 3.46 and 3 at 3.52 Å)", "Ga1": "1 Ga at 2.58 Å, 4 In (2 at 2.79 and 2 at 2.90 Å) and 4 Sr at 3.39 Å", "Ga2": "8 In (4 at 2.93, 2 at 3.26 and 2 at 3.32 Å) and 2 Sr at 3.48 Å"}, "lowest_mixture_of_other_formulas": [{"formula": "SrIn6", "space_group": "P4/nbm", "share_of_atoms": 0.583, "formation_energy_eV_per_atom": -0.297, "structure_is_from": "Alexandria"}, {"formula": "SrGa4", "space_group": "I4/mmm", "share_of_atoms": 0.417, "formation_energy_eV_per_atom": -0.479, "structure_is_from": "the Materials Project"}], "energy_above_that_mixture_meV_per_atom": 90}, "notes_on_the_results": {"notes": ["No moments survive from a start with parallel spins."]}, "run_times": {"relaxation_and_ground_state": ["The learned potential PET-MAD, first guess at the structure, which DFT may not use (12 atoms): 11 s on 4 vCPUs (AMD EPYC).", "r²SCAN single point, 3 runs (12 atoms): from 18 s (120 k-points, light settings) to 39 s (45 k-points, spin-polarised) on 4 vCPUs (Intel Xeon), summing to 91 s.", "r²SCAN single point (12 atoms, 288 k-points): 14 s on 16 vCPUs (Intel Xeon).", "r²SCAN relaxation (12 atoms, 135 k-points, 6 steps): 14 s on 16 vCPUs (Intel Xeon).", "r²SCAN single point with band energies (12 atoms, 160 k-points, bands at 135 k-points): 20 s on 16 vCPUs (Intel Xeon).", "Together these used 20 vCPU-minutes."]}}